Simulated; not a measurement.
{"title": "The resistivity that dilute C adds to Zr4Al3", "method": "Plane-wave PAW DFT in our DFT code, at 570 eV with a Fermi–Dirac smearing of 0.1 eV. In a small cell of 56 sites, r²SCAN relaxed each defect from one or more shaken starts with no symmetry, and the lowest end was searched for lower electronic and magnetic states in each functional but LAK, which is run without spin, and only where r²SCAN finds no moment. A moment that gains under 0.01 eV is dropped. That form, and up to two within 0.2 eV of it, were then relaxed with their symmetry held in a large cell of 189 sites at the crystal's own lattice, which chose between them. The resistivity is that of a lone defect in the infinite metal, to all orders in the large cell's self-consistent potential (on 3×3×3 k-points), and is averaged over its equivalent sites and orientations. One at.% is one defect for each 100 of the crystal's atoms. At the Zr site 2d and the Al site, a separate search in that small cell began with the guest in holes beside the empty site, or in the place of an unlike neighbour that had moved onto it. A few of its lowest new ends were further starts, and were ranked in the large cell too. One is taken if it's lower by about 0.02 eV or more. At the Al site, a lower form of another sort, with the guest well off that site or a host atom off its own, is given separately, as a pair. Its gain is from the final runs, while the energies of the next lowest ends are the relaxations', so the two can differ. PBEsol, RPBE and LAK take the same structure, scaled to their own volume of the crystal. It's the cold, dilute limit, with no phonons, clusters or Kondo effect, and with no spin–orbit coupling unless that is named.", "our tests": "In our r²SCAN tests on about ten symmetric defects in six good metals, a denser mesh or a smearing of 0.04 eV changed the resistivity by at most 2%, and a cell of half the size by at most 4% (or 5% for one very weak scatterer). On 28 impurities' places, about twice as many fresh starts of the same kinds found nothing lower by more than about 0.01 eV, but other kinds of start often did. The functionals' spread is no bound on the error. Every guest between the sites also had a separate search, which began with it in a host atom's place. That found a lower form for about one in twelve, all in compounds, and their records give that form or tell of it. About half of all the guests between the sites also had a wider search in VASP, which led to a form lower than ours for about 4% of them, so some of the rest probably have one too. Where H, B, C, N, O, F, P, S, Cl or Ar stands for a host atom, it was also searched from farther off that site. That found a lower form or pair at about one site in five, as their records say. Other guests had that search only in a few roomy hosts. About 600 of the searched sites also had a wider search in VASP, which led to a still lower form or pair at about 4% of them, so some of the rest probably have one too.", "lab check": "This method passed its lab check on elemental metals. The main method differed from the measured residual resistivities of 67 solutes and vacancies, in 12 elemental metals, by 30% on average, where our limit for passing is 35%. The 6 vacancies were off by a factor of 1.6 on average (5 too high), and the 12 solutes in cobalt by a factor of 1.6 on average (11 too low). The worst was a magnetic solute, too low by a factor of 4.9 in r²SCAN, but within a quarter in three other functionals. The main method differed from 6 less certain values, among them Ru's only two, by a factor of 2.3 on average. We found no measurement for Rh, Ir or a compound.", "host": {"formula": "Zr4Al3", "structure": "space group P6/mmm", "space group": "P6/mmm (191)", "a, b and c in r²SCAN, Å": [5.442, 5.442, 5.384]}, "defects": [{"defect": "C between the sites", "the added resistivity in the dilute limit, in µΩ·cm per at.%, as a mean over directions": {"r²SCAN": 46.9, "PBEsol": 39.7, "RPBE": 46.5, "LAK": 57.9}, "the methods' range, as % of their mean": 38, "that resistivity along each axis, in r²SCAN": {"a": 60.2, "c": 20.2}, "that resistivity from the small cell, in r²SCAN": {"relaxed": 45.4}, "the relaxed defect, in r²SCAN": {"nearest atoms' distances from it, Å (and those of their sites in the perfect crystal)": ["2 Zr at 2.09 (2.00)", "2 Zr at 2.12 (1.96)"], "largest move of a host atom, Å": 0.15, "swelling of the crystal at a fixed number of sites, Å³, from the stress": 11.5, "Bader charge, e": -1.85, "host atoms' median Bader charges, e": {"Al": -0.84}}, "search": {"starts": 7, "of which ended in this form": 2, "next lowest ends, in r²SCAN": [{"eV higher, in the large cell": 0.06, "nearest atoms": {"Zr": 4, "Al": 1}, "shortest distance, Å": 2.08}, {"eV higher, in the large cell": 0.04, "nearest atoms": {"Al": 1, "Zr": 2}, "shortest distance, Å": 1.96}, {"eV higher, in the small cell": 0.6, "nearest atoms": {"Al": 2, "Zr": 2}, "shortest distance, Å": 1.98}]}}, {"defect": "C bound to a vacancy on the Zr site 2e", "the added resistivity in the dilute limit, in µΩ·cm per at.%, as a mean over directions": {"r²SCAN": 47.9, "PBEsol": 45.2, "RPBE": 48.2, "LAK": 51.8}, "the methods' range, as % of their mean": 14, "that resistivity along each axis, in r²SCAN": {"a": 60.6, "c": 22.4}, "that resistivity from the small cell, in r²SCAN": {"relaxed": 45.0, "with the host's atoms left on their sites": 35.7}, "the relaxed defect, in r²SCAN": {"nearest atoms' distances from it, Å (and those of their sites in the perfect crystal)": ["2 Al at 2.19 (2.18)", "1 Zr at 2.25 (2.16)", "1 Zr at 2.33 (3.14)", "1 Zr at 2.35 (2.93)"], "largest move of a host atom, Å": 0.94, "distance from the site's middle, Å": 1.4, "swelling of the crystal at a fixed number of sites, Å³, from the stress": -13.7, "Bader charge, e": -2.41, "host atoms' median Bader charges, e": {"Al": -0.83}}, "search": {"starts": 6, "of which ended in this form": 4, "next lowest ends, in r²SCAN": [{"eV higher, in the small cell": 1.32, "nearest atoms": {"Al": 3, "Zr": 2}, "shortest distance, Å": 2.02}]}, "doubts": ["Some of these results are doubtful; see the notes after them."], "notes_on_the_results": {"doubts": ["A host atom has moved 0.94 Å from its site, so the name says only how the defect began, and the method is less reliable for it."]}}, {"defect": "C at a vacancy of Al, near Al on the Zr site 2d", "the added resistivity in the dilute limit, in µΩ·cm per at.%, as a mean over directions": {"r²SCAN": 37.9, "PBEsol": 35.4, "RPBE": 38.0, "LAK": 41.6}, "the methods' range, as % of their mean": 16, "that resistivity along each axis, in r²SCAN": {"a": 52.6, "c": 8.55}, "that resistivity from the small cell, in r²SCAN": {"relaxed": 37.8}, "the relaxed defect, in r²SCAN": {"nearest atoms' distances from it, Å (and those of their sites in the perfect crystal)": ["2 Al at 2.20 (2.31)", "1 Zr at 2.23 (2.24)"], "largest move of a host atom, Å": 3.29, "distance from the site's middle, Å": 4.01, "its distance from the nearest site, which is Al's, Å": 0.91, "host atoms that moved over 1 Å": ["Al by 3.29 Å, to 0.18 Å from the nearest site, which is Zr's"], "swelling of the crystal at a fixed number of sites, Å³, from the stress": -14.4}, "search": {"starts": 7, "of which ended in this form": 1, "next lowest ends, in r²SCAN": [{"eV higher, in the large cell": 0.05, "nearest atoms": {"Al": 1, "Zr": 4}, "shortest distance, Å": 1.96}, {"eV higher, in the small cell": 0.8, "nearest atoms": {"Zr": 3, "Al": 1}, "shortest distance, Å": 2.12}]}}, {"defect": "C bound to a vacancy on the Al site", "the added resistivity in the dilute limit, in µΩ·cm per at.%, as a mean over directions": {"r²SCAN": 16.0, "PBEsol": 13.5, "RPBE": 15.8, "LAK": 18.7}, "the methods' range, as % of their mean": 32, "that resistivity along each axis, in r²SCAN": {"a": 21.9, "c": 4.25}, "that resistivity from the small cell, in r²SCAN": {"relaxed": 16.0, "with the host's atoms left on their sites": 12.5}, "the relaxed defect, in r²SCAN": {"nearest atoms' distances from it, Å (and those of their sites in the perfect crystal)": ["2 Al at 2.18 (2.27)", "1 Zr at 2.24 (2.27)"], "largest move of a host atom, Å": 0.1, "distance from the site's middle, Å": 0.9, "swelling of the crystal at a fixed number of sites, Å³, from the stress": -8.2, "Bader charge, e": -2.18, "host atoms' median Bader charges, e": {"Al": -0.84}}, "search": {"starts": 6, "of which ended in this form": 2, "next lowest ends, in r²SCAN": [{"eV higher, in the large cell": 0.01, "nearest atoms": {"Zr": 3, "Al": 2}, "shortest distance, Å": 2.23}, {"eV higher, in the large cell": 0.06, "nearest atoms": {"Al": 2, "Zr": 2}, "shortest distance, Å": 2.23}, {"eV higher, in the small cell": 0.76, "nearest atoms": {"Zr": 5, "Al": 2}, "shortest distance, Å": 2.18}]}, "doubts": ["Some of these results are doubtful; see the notes after them."], "notes_on_the_results": {"doubts": ["In r²SCAN it's only metastable, since the same atoms are 0.14 eV lower as a pair: C in a hole 2.8 Å from a vacancy on the Al site. But that pair is the higher in PBEsol.", "Another form lies within 0.04 eV, and may be the real one."]}}], "lower pairs": [{"defect": "C in a hole 2.8 Å from a vacancy on the Al site", "the added resistivity in the dilute limit, in µΩ·cm per at.%, as a mean over directions": {"r²SCAN": 54.6, "PBEsol": 46.7, "RPBE": 54.1, "LAK": 65.5}, "the methods' range, as % of their mean": 34, "its energy less that of C bound to a vacancy on the Al site, which has the same atoms, eV": {"r²SCAN": -0.14, "PBEsol": 0.03, "RPBE": -0.22}, "that resistivity along each axis, in r²SCAN": {"a": 71.4, "c": 20.8}, "that resistivity from the small cell, in r²SCAN": {"relaxed": 54.1, "with the host's atoms left on their sites": 55.3}, "the relaxed defect, in r²SCAN": {"nearest atoms' distances from it, Å (and those of their sites in the perfect crystal)": ["2 Zr at 2.08 (1.99)", "1 Zr at 2.10 (1.91)", "1 Zr at 2.16 (2.07)"], "largest move of a host atom, Å": 0.2, "distance from the site's middle, Å": 2.84, "swelling of the crystal at a fixed number of sites, Å³, from the stress": 8.2, "Bader charge, e": -1.86, "host atoms' median Bader charges, e": {"Al": -0.84}}, "search": {"starts": 7, "of which ended in this form": 1, "next lowest ends, in r²SCAN": [{"eV higher, in the large cell": 0.16, "nearest atoms": {"Al": 2, "Zr": 1}, "shortest distance, Å": 2.18}]}}], "where it sits": {"about": "Each place's energy over the lowest one's, in eV, with any host atom that it replaces returned to the crystal. Vibrations are left out, and this doesn't say how much dissolves. Where a neighbour has filled the site, it's that site's atom that is returned, and the energy includes that antisite's, which can be nothing at a bound. The energies depend on the host's chemical potentials, and are given at the two outer bounds, where one of its own point defects costs nothing. A compound that forms a second phase first can stop an eV or more short of either. A functional is left out if those defects lack it, or if in it they would form by themselves. A place that is lowest at both bounds is lowest at any composition, and otherwise these don't settle it.", "at the bound that is rich in Zr": {"between the sites": {"r²SCAN": 0.0, "PBEsol": 0.0, "RPBE": 0.0}, "bound to a vacancy on the Zr site 2e": {"r²SCAN": 1.84, "PBEsol": 1.67, "RPBE": 1.65}, "at a vacancy of Al, near Al on the Zr site 2d": {"r²SCAN": 3.37, "PBEsol": 3.04, "RPBE": 3.15}, "bound to a vacancy on the Al site": {"r²SCAN": 0.7, "PBEsol": 0.66, "RPBE": 0.76}, "in a hole 2.8 Å from a vacancy on the Al site": {"r²SCAN": 0.56, "PBEsol": 0.69, "RPBE": 0.54}}, "at the bound that is rich in Al": {"between the sites": {"r²SCAN": 0.0, "PBEsol": 0.0, "RPBE": 0.0}, "bound to a vacancy on the Zr site 2e": {"r²SCAN": 0.5, "PBEsol": 0.48, "RPBE": 0.46}, "at a vacancy of Al, near Al on the Zr site 2d": {"r²SCAN": 2.04, "PBEsol": 1.85, "RPBE": 1.96}, "bound to a vacancy on the Al site": {"r²SCAN": 2.48, "PBEsol": 2.24, "RPBE": 2.35}, "in a hole 2.8 Å from a vacancy on the Al site": {"r²SCAN": 2.34, "PBEsol": 2.28, "RPBE": 2.12}}, "halfway between those": {"between the sites": {"r²SCAN": 0.0, "PBEsol": 0.0, "RPBE": 0.0}, "bound to a vacancy on the Zr site 2e": {"r²SCAN": 1.17, "PBEsol": 1.08, "RPBE": 1.06}, "at a vacancy of Al, near Al on the Zr site 2d": {"r²SCAN": 2.71, "PBEsol": 2.44, "RPBE": 2.55}, "bound to a vacancy on the Al site": {"r²SCAN": 1.59, "PBEsol": 1.45, "RPBE": 1.56}, "in a hole 2.8 Å from a vacancy on the Al site": {"r²SCAN": 1.45, "PBEsol": 1.49, "RPBE": 1.33}}}, "series": ["The resistivity of C between the sites in conductors for wiring", "The resistivity of foreign atoms between the sites of Zr4Al3", "The resistivity of C in place of an atom in conductors for wiring", "The resistivity of foreign atoms on the Zr site 2e of Zr4Al3", "The resistivity of C paired with a vacancy or a displaced atom in conductors for wiring", "The resistivity of foreign atoms on the Al site of Zr4Al3"], "structures, in r²SCAN": {"crystal": {"primitive vectors, Å": [[0.0, 0.0, 5.3837], [5.4418, 0.0, 0.0], [-2.7209, 4.7128, 0.0]], "atoms, Å": ["Zr 0 0 1.4023", "Zr 0 0 3.9815", "Zr 0 3.1418 2.6919", "Zr 2.7209 1.5709 2.6919", "Al -1.3605 2.3564 0", "Al 2.7209 0 0", "Al 1.3605 2.3564 0"], "supercell, in primitive vectors": [[3, 0, 0], [0, 3, 0], [0, 0, 3]]}, "C between the sites": {"place in the crystal, Å": [-0.741, 1.284, 2.692], "nearest atoms, from there": ["C 0 0 0", "Zr 0.756 1.945 0", "Zr -2.063 0.318 0", "Zr 0.795 -1.377 -1.398", "Zr 0.795 -1.377 1.398", "Al -0.619 1.072 -2.787", "Al -0.619 1.072 2.787", "Zr 3.507 0.279 0", "Zr -1.995 -2.898 0", "Al 2.108 1.069 -2.721", "Al -1.98 -1.291 -2.721", "Al 2.108 1.069 2.721", "Al -1.98 -1.291 2.721", "Zr -1.986 3.44 -1.292", "Zr -1.986 3.44 1.292", "Zr 0.73 -1.265 4.155", "Zr 0.73 -1.265 -4.155", "Al 0.74 3.434 -2.694", "Al -3.344 1.076 -2.694", "Al 0.74 3.434 2.694", "Al -3.344 1.076 2.694", "Zr 3.459 -2.841 0", "Zr 0.731 -4.415 0", "Al 3.482 -1.288 -2.718", "Al -0.626 -3.66 -2.718", "Al 3.482 -1.288 2.718", "Al -0.626 -3.66 2.718"]}, "C bound to a vacancy on the Zr site 2e": {"place in the crystal, Å": [0.0, 0.0, 1.402], "nearest atoms, from there": ["C 0 1.399 0.007", "Zr 0 0.014 -1.868", "Zr 0 0.069 1.939", "Al -1.374 2.431 -1.353", "Al 1.374 2.431 -1.353", "Al 1.404 -2.433 -1.378", "Al -1.404 -2.433 -1.378", "Al 2.836 -0.026 -1.413", "Al -2.836 -0.026 -1.413", "Zr 2.707 1.572 1.221", "Zr -2.707 1.572 1.221", "Zr 2.753 -1.595 1.251", "Zr -2.753 -1.595 1.251", "Zr 0 -3.181 1.255", "Zr 0 3.249 1.281", "Al 2.683 0.001 3.91", "Al -2.683 0.001 3.91", "Al 1.345 -2.333 3.921", "Al -1.345 -2.333 3.921", "Al -1.344 2.337 3.925", "Al 1.344 2.337 3.925", "Al 4.092 2.363 -1.385", "Al -4.092 2.363 -1.385", "Al 0 -4.741 -1.402", "Al 4.105 -2.377 -1.403", "Al -4.105 -2.377 -1.403", "Al 0 4.768 -1.413"]}, "C at a vacancy of Al, near Al on the Zr site 2d": {"place of the site that lost its atom, Å": [0.0, 3.142, 2.692], "nearest atoms, from there": ["Al 0.069 0.04 0.157", "Zr -2.694 -1.555 -0.007", "Zr 2.706 -1.555 0", "Zr 0.006 3.121 0", "Al 1.37 -0.777 -2.706", "Al 0.012 1.575 -2.706", "Al 1.375 -0.786 2.751", "Al 0.006 1.584 2.751", "Al -1.364 -0.787 2.766", "Zr 0.004 -3.072 -1.294", "Zr -2.659 1.539 -1.294", "Zr 0.005 -3.088 1.279", "Zr -2.672 1.549 1.279", "Zr 2.691 1.554 -1.275", "Zr 2.7 1.559 1.303", "C -1.894 -1.094 -3.356", "Al -2.677 -3.053 -2.724", "Al -3.982 -0.792 -2.724", "Al -2.709 -3.129 2.684", "Al -4.064 -0.781 2.684", "Al 4.07 -0.78 -2.683", "Al 1.36 3.915 -2.683", "Al 2.715 -3.128 -2.689", "Al -1.351 3.916 -2.689", "Zr -0.053 -3.06 -4.058", "Zr -2.676 1.485 -4.058", "Zr -0.045 -0.026 -5.31", "Zr -2.726 -1.574 -5.366"]}, "C bound to a vacancy on the Al site": {"place in the crystal, Å": [-1.36, 2.356, 0.0], "nearest atoms, from there": ["C 0.564 0.326 -0.618", "Al 2.636 0.009 -0.019", "Al 1.326 2.279 -0.019", "Al -1.369 -2.353 0.02", "Al -2.722 -0.009 0.02", "Zr 1.32 -2.27 -1.363", "Zr -1.306 2.278 -1.363", "Zr -1.323 -0.764 -2.632", "Zr 1.348 -2.359 1.404", "Zr -1.369 2.346 1.404", "Zr 1.358 0.784 -2.66", "Zr 1.361 0.786 2.683", "Zr -1.398 -0.807 2.73", "Al 4.06 -2.343 -0.016", "Al 0 4.688 -0.016", "Al -4.081 2.352 -0.001", "Al -0.004 -4.71 -0.001", "Zr 1.371 -2.353 -3.962", "Zr -1.352 2.363 -3.962", "Zr 1.355 -2.36 3.974", "Zr -1.366 2.354 3.974", "Zr 4.053 2.34 1.374", "Zr -4.074 -2.352 -1.399"]}, "C in a hole 2.8 Å from a vacancy on the Al site": {"place of the site that lost its atom, Å": [-1.36, 2.356, 0.0], "nearest atoms, from there": ["Al 2.666 -0.018 0.004", "Al -1.317 -2.318 0.004", "Al 1.327 2.333 0.043", "Al -2.684 0.017 0.043", "C -0.604 1.045 -2.566", "Zr 1.386 -2.401 1.386", "Zr -1.424 2.467 -1.255", "Zr 1.397 -2.419 -1.409", "Zr 1.372 0.796 2.701", "Zr -1.376 -0.79 2.701", "Zr -1.392 2.411 1.482", "Zr 1.45 0.769 -2.727", "Zr -1.391 -0.871 -2.727", "Al 4.095 -2.357 0", "Al -0.006 -4.725 0", "Al 0.012 4.743 0.03", "Al -4.114 2.361 0.03", "Zr 1.361 -2.357 3.964", "Zr 1.369 -2.371 -3.99", "Zr -1.363 2.361 4.003", "Zr -1.395 2.416 -4.037", "Zr 4.074 2.355 1.4", "Zr -4.077 -2.351 1.4", "Zr 4.075 2.361 -1.393", "Zr -4.082 -2.349 -1.393", "Zr 4.071 -0.784 2.684", "Zr -1.357 -3.917 2.684", "Al 0.005 -0.009 -5.483"]}}, "run_times": ["r²SCAN relaxation of the perfect crystal in our DFT code (7 atoms): 14 s on 8 vCPUs (AMD EPYC).", "r²SCAN relaxations from several starts, without symmetry, in our DFT code, 6 runs (56 to 57 atoms): 323 to 1,556 s each on 16 vCPUs (AMD EPYC, Intel Xeon, Intel Xeon Platinum 8488C).", "r²SCAN relaxation in our DFT code, 10 runs (189 to 190 atoms): 385 to 1,624 s each on 16 vCPUs (AMD EPYC, Intel Xeon, Intel Xeon Platinum 8259CL).", "r²SCAN search for lower electronic states in our DFT code, 5 runs (56 to 57 atoms): 244 to 456 s each on 16 vCPUs (AMD EPYC, AMD EPYC 9R45, Intel Xeon, Intel Xeon 6975P-C).", "PBEsol stresses of the perfect crystal, for its volume, in our DFT code (7 atoms): 42 s on 8 vCPUs (AMD EPYC).", "PBEsol search for lower electronic states in our DFT code, 5 runs (56 to 57 atoms): 176 to 289 s each on 16 vCPUs (AMD EPYC, Intel Xeon).", "RPBE stresses of the perfect crystal, for its volume, in our DFT code (7 atoms): 43 s on 8 vCPUs (AMD EPYC).", "RPBE search for lower electronic states in our DFT code, 5 runs (56 to 57 atoms): 195 to 492 s each on 16 vCPUs (AMD EPYC, Intel Xeon, Intel Xeon Platinum 8259CL).", "r²SCAN residual resistivity in our DFT code, 13 runs (56 to 190 atoms): 67 to 1,176 s each on 16 vCPUs (AMD EPYC, AMD EPYC 9755, Intel Xeon, Intel Xeon Platinum 8488C).", "PBEsol residual resistivity in our DFT code, 5 runs (189 to 190 atoms): 281 to 794 s each on 16 vCPUs (AMD EPYC 9755, AMD EPYC 9R45, Intel Xeon).", "RPBE residual resistivity in our DFT code, 5 runs (189 to 190 atoms): 345 to 830 s each on 16 vCPUs (AMD EPYC, Intel Xeon, Intel Xeon Platinum 8488C).", "LAK stresses of the perfect crystal, for its volume, in our DFT code (7 atoms): 40 s on 8 vCPUs (AMD EPYC).", "LAK residual resistivity in our DFT code, 5 runs (189 to 190 atoms): 388 to 1,224 s each on 16 vCPUs (AMD EPYC 9R45, Intel Xeon, Intel Xeon 6975P-C).", "r²SCAN single point on the perfect supercell in our DFT code, 2 runs (56 to 189 atoms): 17 to 55 s each on 16 vCPUs (AMD EPYC).", "PBEsol single point on the perfect supercell in our DFT code (189 atoms): 58 s on 16 vCPUs (AMD EPYC).", "RPBE single point on the perfect supercell in our DFT code (189 atoms): 50 s on 16 vCPUs (AMD EPYC).", "r²SCAN stresses of the perfect crystal, for its volume, in our DFT code (7 atoms): 44 s on 8 vCPUs (AMD EPYC)."]}